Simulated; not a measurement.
{"formula": "RbTl3Np2Se6", "space_group": "C2/m", "property": "Mössbauer parameters", "of": {"nucleus": "237Np"}, "method": {"name": "r²SCAN+rVV10", "program": "dft", "known_error": "In our tests its isomer shifts missed 6 measured ones by 6 mm/s on average, of a range of 92."}, "notes": ["The parameters are for atoms at rest. They are calculated with harder PAW data than usual. Velocities are for the γ ray of 59.54 keV. The coupling is eQVzz, for the ground level's tabulated quadrupole moment Q of +3886 mb (Stone, IAEA, INDC(NDS)-0833, 2021).", "The isomer shift is against NpAl₂, from the density at the nucleus by a straight line that is fitted to the measured shifts of 6 sites. So few sites, of which only one is in a metal, make the known error itself unsure. The one of Np(VI) was missed by 16 mm/s when it was left out of the fit. We haven't compared this nucleus's calculated couplings with measured ones.", "Spin–orbit coupling is left out, which can move the gradients at and beside Tl and Np. In our tests it moved some heavy elements' by next to nothing, and Bi's in Bi₂Se₃ by over half.", "The gradients are those of the magnetic state, whose order, uneven filling of the orbitals or slight distortion can give a site a gradient or an asymmetry that the structure's symmetry forbids.", "The remaining notes are on the crystal's structure and ground state.", "A partly filled 5f shell has several states in r²SCAN, and a calculation can end in one that is up to 0.1 eV per atom above the lowest, with another gap and another ranking of the magnetic orders.", "The ground state's moments on neptunium are the spins alone, without the orbital moments that spin–orbit coupling brings. The real moments on neptunium, and their order, may be quite different, or they may vanish.", "r²SCAN puts the filled 5f levels of neptunium too high and the empty ones too low, so the real gap may be much wider than r²SCAN's.", "With spin–orbit coupling a gap in r²SCAN+rVV10 is usually too narrow, so it needn't be nearer the real one than the gap without.", "r²SCAN+rVV10 can choose the wrong magnetic order, or give one to a crystal that really has none."], "caution": "The crystal's structure or ground state is in some doubt; see the notes after the results.", "values": {"sites": {"Np": {"isomer_shift_mm_per_s": 1, "quadrupole_coupling_mm_per_s": null}}}, "structure": {"cell": {"a": 19.61, "b": 4.278, "c": 9.118, "beta": 102.88}, "sites": [["Rb", "2a", 0, 0, 0], ["Tl", "2c", 0, 0, 0.5], ["Tl", "4i", 0.3435, 0, 0.1685], ["Np", "4i", 0.3257, 0, 0.6653], ["Se", "4i", 0.176, 0, 0.557], ["Se", "4i", 0.1834, 0, 0.1298], ["Se", "4i", 0.4643, 0, 0.7205]], "relaxed_in": "r²SCAN+rVV10", "starting_structure": "a calculated one from the Alexandria database"}, "ground_state": {"method": "r²SCAN+rVV10", "program": "dft", "energy_above_hull_meV_per_atom": 49, "magnetic_order": "antiferromagnetic"}, "notes_on_the_results": {"notes": ["At Np the calculation gives a quadrupole coupling eQVzz of −29.99 mm/s, from Vzz = −15.3 at 22° to its shortest bond (to Se) and η = 0.12, with Vzz in 10²¹ V/m².", "No quadrupole coupling is given as a value, since the f shell may be partly filled, and this calculation can't be relied on for which of its orbitals are filled.", "No hyperfine field is given, since at Np it usually comes mostly from the 5f electrons' orbital moment, which needs spin–orbit coupling.", "The remaining notes are on the crystal's structure and ground state.", "The ground state's band edges weren't searched for again with spin–orbit coupling, so its gap with that may be too wide."]}, "run_times": {"this_property": ["r²SCAN+rVV10 single point with electric field gradients (24 atoms, 60 k-points, spin-polarised, 800 eV cutoff): 19 min on 32 vCPUs (Intel Xeon)."]}}